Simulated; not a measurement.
{"material": "amorphous GeO₂ on InAlAs₂", "family": "amorphous insulators on silicon, germanium and other cubic channels", "design": {"channel": "InAlAs2", "host": "Ge", "guest": "Ge", "share": 0.1, "nitrogen": 0}, "what": "one periodic stack of amorphous GeO₂ and InAlAs₂(001), with two interfaces", "formula": "Al24In24As40Ge52O116", "method": "A stack is periodic, with two abrupt interfaces on InAlAs₂(001), and has no native oxide, interlayer, hydrogen or fixed charge. Both of the channel's faces end in Al and In. The insulator has just enough extra anions to take the electrons of the faces' cut bonds. The channel is an unstrained, ordered cell of eight atoms, and not a random alloy. The insulator was melted and quenched between the faces by the learned potential PET-MAD, with every mass set to 25 u, under restraints that keep the channel whole, its back bonds free of anions, the anions apart and the film unpolarised. Then r²SCAN relaxed it for up to about eight steps at one k-point, with the channel's inner planes held, and lined up the two sides by the potentials at their atoms. The insulator's edges are medians over 6 cells of the glass alone, which PET-MAD quenched and r²SCAN relaxed. They are from PBE0 with 1/ε∞ of exact exchange, in one snapshot of PET-MAD's zero-point and 300 K vibrations. The channel's edges are HSE06's at r²SCAN's lattice, with the valence edge raised as spin–orbit coupling raises r²SCAN's. The code is our DFT code, but for the channel's lattice and spin–orbit shift and the glass's ε∞, which are VASP's.", "check_against_measurements": {"summary": "This method failed its check, against internal photoemission from one group on 12 channels and photoemission from seven groups on silicon. Between channels, a change in the insulator's conduction edge over the channel's valence edge was 0.68 eV off (root mean square), where 0.5 was allowed and predicting no change gives 0.70. A change of insulator was 0.69 eV off for electrons, against 0.64, and 0.87 for holes, against 0.92. Without silica, both were about twice as far off as predicting no change. Against internal photoemission, the conduction edges of insulators other than silica lay 0.5 eV too low on silicon, on average, and 0.5 eV too high on germanium. Barriers for holes were 0.7 eV too high on average, and Al₂O₃'s and HfO₂'s on silicon 0.9 to 2.3 eV too high. Nine of the alloy channels weren't compared, SiGe among them. The channel's gap, which the barrier for electrons subtracts, is unchecked, as are the density, the permittivity and the bonds.", "properties": {}}, "caveats": ["The potential feels no long-range field, and it sets where the ions near the interface end up, and so the interface's dipole. Melting eight pairs again in r²SCAN moved their mean barriers by up to 0.7 eV, and the standard errors leave that out.", "A stack has a gap if r²SCAN gives it over 0.3 eV at its one k-point. The others are averaged in, and the mean is unsound if they are the majority.", "By our own rule, a cell is partly crystallised if its cations' strongest Bragg peak is over half a perfect crystal's. Glassy ones have 0.15 to 0.4 of it, and some lie between.", "The hybrid's gaps of these glasses can miss those of real films by about 2 eV either way. Silica's is 9.9 eV against a measured 8.9 (Afanas'ev and Stesmans, 2000)."], "this_stack": {"electron_barrier_ev": 0.423, "hole_barrier_ev": 4.861, "r2scan_gap_at_one_k_point_ev": 0.135}, "mean_of_all_stacks": {"electron_barrier_ev": 0.67, "hole_barrier_ev": 4.614, "percent_with_a_gap": 50.0}, "partly_crystallised": false, "strongest_bragg_peak_of_the_cations": 0.144, "mean_atom_of_the_channel_faces": {"bonds_to_insulator_anions": 2.438, "bonds_to_insulator_cations": 0.125, "bonds_along_the_face": 0.0, "share_with_under_four_bonds": 0.0}, "largest_force_left_ev_angstrom": 0.319, "quench_ps": 13.8, "structure_from_learned_potential": {"lattice_angstrom": [[11.771, 0.0, 0.0], [0.0, 11.771, 0.0], [0.0, 0.0, 34.697]], "sites_fractional": [["Al", 0.9853, 0.9483, 0.4352], ["In", 0.2962, 0.2815, 0.4295], ["Al", 0.0078, 0.4965, 0.4196], ["In", 0.2269, 0.7242, 0.4245], ["Al", 0.5194, 0.9955, 0.4369], ["In", 0.7294, 0.2326, 0.4189], ["Al", 0.5167, 0.4895, 0.4458], ["In", 0.7291, 0.7337, 0.416], ["As", 0.1266, 0.3657, 0.3819], ["As", 0.4004, 0.1275, 0.3853], ["As", 0.1138, 0.8736, 0.3814], ["As", 0.3944, 0.6216, 0.3871], ["As", 0.6041, 0.3808, 0.3833], ["As", 0.8912, 0.1162, 0.3844], ["As", 0.6055, 0.8785, 0.3788], ["As", 0.8911, 0.6267, 0.3784], ["Al", 0.0003, 0.2464, 0.3415], ["In", 0.2562, 0.0071, 0.3428], ["Al", 0.0029, 0.7528, 0.3381], ["In", 0.2563, 0.5044, 0.3419], ["Al", 0.5, 0.252, 0.3403], ["In", 0.7521, 0.002, 0.3403], ["Al", 0.4923, 0.7463, 0.3403], ["In", 0.7477, 0.4953, 0.3405], ["As", 0.1142, 0.125, 0.2968], ["As", 0.3858, 0.375, 0.2968], ["As", 0.1142, 0.625, 0.2968], ["As", 0.3858, 0.875, 0.2968], ["As", 0.6142, 0.125, 0.2968], ["As", 0.8858, 0.375, 0.2968], ["As", 0.6142, 0.625, 0.2968], ["As", 0.8858, 0.875, 0.2968], ["Al", 0.0, 0.0, 0.2544], ["In", 0.25, 0.25, 0.2544], ["Al", 0.0, 0.5, 0.2544], ["In", 0.25, 0.75, 0.2544], ["Al", 0.5, 0.0, 0.2544], ["In", 0.75, 0.25, 0.2544], ["Al", 0.5, 0.5, 0.2544], ["In", 0.75, 0.75, 0.2544], ["As", 0.1142, 0.375, 0.212], ["As", 0.3858, 0.125, 0.212], ["As", 0.1142, 0.875, 0.212], ["As", 0.3858, 0.625, 0.212], ["As", 0.6142, 0.375, 0.212], ["As", 0.8858, 0.125, 0.212], ["As", 0.6142, 0.875, 0.212], ["As", 0.8858, 0.625, 0.212], ["Al", 0.0, 0.25, 0.1696], ["In", 0.25, 0.0, 0.1696], ["Al", 0.0, 0.75, 0.1696], ["In", 0.25, 0.5, 0.1696], ["Al", 0.5, 0.25, 0.1696], ["In", 0.75, 0.0, 0.1696], ["Al", 0.5, 0.75, 0.1696], ["In", 0.75, 0.5, 0.1696], ["As", 0.1142, 0.125, 0.1272], ["As", 0.3858, 0.375, 0.1272], ["As", 0.1142, 0.625, 0.1272], ["As", 0.3858, 0.875, 0.1272], ["As", 0.6142, 0.125, 0.1272], ["As", 0.8858, 0.375, 0.1272], ["As", 0.6142, 0.625, 0.1272], ["As", 0.8858, 0.875, 0.1272], ["Al", 0.9949, 0.0057, 0.0884], ["In", 0.2469, 0.2622, 0.0805], ["Al", 0.0042, 0.4976, 0.0848], ["In", 0.2441, 0.7551, 0.0868], ["Al", 0.5025, 0.0049, 0.0831], ["In", 0.7358, 0.2622, 0.0843], ["Al", 0.4985, 0.4994, 0.0819], ["In", 0.7506, 0.7474, 0.0816], ["As", 0.1182, 0.3956, 0.0371], ["As", 0.3995, 0.1383, 0.0385], ["As", 0.1006, 0.8767, 0.0499], ["As", 0.3775, 0.633, 0.0442], ["As", 0.6145, 0.3832, 0.0338], ["As", 0.8853, 0.1382, 0.0505], ["As", 0.6188, 0.8858, 0.0386], ["As", 0.9026, 0.6277, 0.0432], ["Al", 0.9905, 0.2566, 0.0026], ["In", 0.2436, 0.003, 0.0135], ["Al", 0.992, 0.7794, 0.9904], ["In", 0.2286, 0.5721, 0.9906], ["Al", 0.5328, 0.2345, 0.9868], ["In", 0.7831, 0.0069, 0.0019], ["Al", 0.4653, 0.7804, 0.0034], ["In", 0.8008, 0.4776, 0.9999], ["O", 0.396, 0.1722, 0.5347], ["O", 0.4219, 0.2739, 0.7405], ["O", 0.5868, 0.3765, 0.57], ["O", 0.4388, 0.5374, 0.7095], ["O", 0.2012, 0.9143, 0.7318], ["O", 0.794, 0.799, 0.7717], ["Ge", 0.4145, 0.13, 0.8274], ["Ge", 0.5964, 0.9461, 0.6282], ["Ge", 0.6799, 0.8608, 0.7964], ["Ge", 0.9421, 0.8061, 0.7693], ["O", 0.7951, 0.7133, 0.4756], ["O", 0.0752, 0.6212, 0.6641], ["O", 0.9395, 0.7008, 0.6013], ["Ge", 0.6202, 0.6707, 0.595], ["Ge", 0.0097, 0.1549, 0.8755], ["O", 0.8386, 0.7234, 0.6751], ["Ge", 0.8958, 0.3868, 0.918], ["O", 0.1538, 0.6829, 0.5822], ["O", 0.3102, 0.1216, 0.7918], ["Ge", 0.1593, 0.3998, 0.9204], ["Ge", 0.9188, 0.7849, 0.4924], ["O", 0.0208, 0.8156, 0.4579], ["Ge", 0.3735, 0.0371, 0.5144], ["O", 0.5713, 0.5886, 0.7681], ["Ge", 0.8598, 0.4206, 0.6818], ["O", 0.8271, 0.6619, 0.8339], ["O", 0.8942, 0.12, 0.8462], ["Ge", 0.1113, 0.4333, 0.5651], ["O", 0.5797, 0.8938, 0.7613], ["O", 0.122, 0.1867, 0.8436], ["O", 0.644, 0.3456, 0.7526], ["O", 0.4732, 0.0279, 0.6204], ["O", 0.4506, 0.2812, 0.9483], ["Ge", 0.631, 0.6644, 0.8641], ["O", 0.033, 0.8573, 0.6739], ["Ge", 0.0687, 0.9487, 0.712], ["Ge", 0.3519, 0.2156, 0.9195], ["O", 0.9904, 0.2671, 0.9068], ["O", 0.7823, 0.5136, 0.5103], ["O", 0.8147, 0.5153, 0.9383], ["O", 0.3848, 0.7597, 0.7289], ["O", 0.1871, 0.4185, 0.8703], ["Ge", 0.7457, 0.1675, 0.9308], ["O", 0.392, 0.2641, 0.6049], ["Ge", 0.5276, 0.3227, 0.6128], ["O", 0.4476, 0.9214, 0.5357], ["Ge", 0.7132, 0.65, 0.6817], ["O", 0.0866, 0.2708, 0.6539], ["O", 0.0569, 0.0592, 0.4567], ["O", 0.3044, 0.1457, 0.6688], ["O", 0.4902, 0.8635, 0.9126], ["O", 0.1003, 0.5817, 0.4465], ["Ge", 0.0278, 0.7653, 0.5656], ["Ge", 0.4615, 0.719, 0.9249], ["Ge", 0.6806, 0.614, 0.4944], ["O", 0.6493, 0.0759, 0.4473], ["O", 0.8915, 0.3382, 0.9773], ["O", 0.9611, 0.6969, 0.8965], ["O", 0.5349, 0.7034, 0.968], ["O", 0.7415, 0.5199, 0.7096], ["Ge", 0.1111, 0.0315, 0.577], ["Ge", 0.3837, 0.9522, 0.8958], ["O", 0.5001, 0.5993, 0.5768], ["O", 0.421, 0.0001, 0.7192], ["O", 0.7105, 0.9943, 0.8163], ["O", 0.4012, 0.4038, 0.4498], ["O", 0.6373, 0.2415, 0.6332], ["O", 0.6484, 0.1538, 0.9703], ["O", 0.7157, 0.7083, 0.9036], ["O", 0.822, 0.2113, 0.576], ["O", 0.0419, 0.1167, 0.537], ["Ge", 0.8412, 0.6602, 0.9257], ["Ge", 0.554, 0.2314, 0.7586], ["O", 0.3662, 0.4185, 0.5437], ["O", 0.716, 0.3101, 0.4723], ["Ge", 0.2164, 0.2612, 0.6795], ["O", 0.8372, 0.1155, 0.4981], ["O", 0.0705, 0.1442, 0.9838], ["O", 0.6798, 0.9531, 0.52], ["O", 0.2736, 0.3961, 0.6788], ["O", 0.1746, 0.2932, 0.5629], ["O", 0.9751, 0.9405, 0.7508], ["O", 0.6164, 0.7258, 0.7093], ["Ge", 0.5682, 0.986, 0.722], ["O", 0.6307, 0.6183, 0.6423], ["O", 0.3771, 0.0719, 0.9263], ["Ge", 0.2361, 0.821, 0.9495], ["Ge", 0.5009, 0.4786, 0.5466], ["O", 0.0521, 0.0838, 0.6933], ["Ge", 0.9176, 0.7644, 0.8541], ["O", 0.1278, 0.7284, 0.9722], ["Ge", 0.8755, 0.5674, 0.5949], ["O", 0.6307, 0.6002, 0.4452], ["O", 0.8492, 0.8875, 0.8705], ["O", 0.313, 0.6147, 0.6459], ["O", 0.3441, 0.8607, 0.9875], ["Ge", 0.1382, 0.1149, 0.492], ["O", 0.624, 0.9376, 0.6782], ["O", 0.3186, 0.6922, 0.9395], ["O", 0.8537, 0.1877, 0.6553], ["O", 0.4965, 0.6404, 0.8848], ["O", 0.0053, 0.0735, 0.61], ["O", 0.659, 0.5243, 0.8494], ["O", 0.2229, 0.0173, 0.5191], ["O", 0.9322, 0.3196, 0.5151], ["O", 0.0198, 0.6781, 0.519], ["Ge", 0.9987, 0.1504, 0.6524], ["Ge", 0.9852, 0.7212, 0.6853], ["O", 0.1855, 0.2415, 0.7291], ["O", 0.9641, 0.4662, 0.573], ["O", 0.5491, 0.8632, 0.4613], ["O", 0.8423, 0.9236, 0.4561], ["O", 0.2586, 0.8746, 0.9009], ["O", 0.7991, 0.4785, 0.7868], ["O", 0.0067, 0.7956, 0.8151], ["O", 0.4254, 0.0004, 0.8499], ["O", 0.8686, 0.7221, 0.9693], ["Ge", 0.3781, 0.4932, 0.6662], ["O", 0.4978, 0.4294, 0.6459], ["Ge", 0.0225, 0.0314, 0.9547], ["O", 0.1733, 0.4692, 0.6092], ["O", 0.7625, 0.3047, 0.9147], ["O", 0.5976, 0.8188, 0.6016], ["Ge", 0.8298, 0.3926, 0.4855], ["O", 0.3035, 0.9038, 0.6586], ["O", 0.2104, 0.235, 0.4807], ["O", 0.9927, 0.7036, 0.7363], ["O", 0.5508, 0.513, 0.5004], ["O", 0.5362, 0.1921, 0.8081], ["O", 0.1606, 0.954, 0.9621], ["O", 0.0386, 0.0357, 0.9043], ["O", 0.6132, 0.7221, 0.5247], ["Ge", 0.4963, 0.6597, 0.7288], ["Ge", 0.8031, 0.5129, 0.8363], ["Ge", 0.1755, 0.6105, 0.6252], ["O", 0.62, 0.1221, 0.7329], ["Ge", 0.6781, 0.4883, 0.7577], ["O", 0.2444, 0.0704, 0.5959], ["O", 0.4077, 0.0457, 0.4663], ["O", 0.8581, 0.093, 0.9532], ["Ge", 0.7903, 0.019, 0.8576], ["Ge", 0.325, 0.2815, 0.559], ["O", 0.7137, 0.0215, 0.6103], ["O", 0.6125, 0.7742, 0.8303], ["Ge", 0.9007, 0.1883, 0.5347], ["O", 0.9062, 0.4257, 0.4447], ["Ge", 0.3301, 0.8866, 0.7088], ["O", 0.1088, 0.887, 0.5764], ["O", 0.2105, 0.2528, 0.9239], ["Ge", 0.2921, 0.2448, 0.7628], ["O", 0.0294, 0.4593, 0.9329], ["O", 0.7448, 0.6102, 0.5746], ["O", 0.7002, 0.075, 0.8934], ["O", 0.8427, 0.5057, 0.6406], ["Ge", 0.7462, 0.0137, 0.4802], ["O", 0.2508, 0.7026, 0.4842], ["O", 0.2622, 0.4633, 0.9479], ["O", 0.8915, 0.4402, 0.8667], ["O", 0.917, 0.8476, 0.5381], ["Ge", 0.1402, 0.6127, 0.4948], ["Ge", 0.3314, 0.0364, 0.6357], ["O", 0.3549, 0.2308, 0.8641], ["Ge", 0.5647, 0.8593, 0.511], ["O", 0.1519, 0.4867, 0.5204], ["Ge", 0.2177, 0.299, 0.8443], ["Ge", 0.7544, 0.1615, 0.6175], ["O", 0.9477, 0.9231, 0.9811], ["O", 0.2603, 0.3451, 0.799]]}, "structure_after_r2scan": {"lattice_angstrom": [[11.771, 0.0, 0.0], [0.0, 11.771, 0.0], [0.0, 0.0, 34.697]], "sites_fractional": [["Al", 0.9818, 0.9351, 0.44], ["In", 0.303, 0.284, 0.43], ["Al", 0.9972, 0.4892, 0.4193], ["In", 0.2254, 0.7103, 0.4261], ["Al", 0.503, 0.9942, 0.433], ["In", 0.716, 0.2373, 0.4169], ["Al", 0.5559, 0.4502, 0.456], ["In", 0.7286, 0.7386, 0.4171], ["As", 0.1267, 0.3636, 0.3843], ["As", 0.3939, 0.1267, 0.3849], ["As", 0.108, 0.866, 0.385], ["As", 0.3865, 0.6189, 0.3834], ["As", 0.5966, 0.387, 0.3789], ["As", 0.8812, 0.1316, 0.3816], ["As", 0.6003, 0.8748, 0.3782], ["As", 0.8864, 0.6267, 0.3804], ["Al", 0.003, 0.2517, 0.3401], ["In", 0.2504, 0.0025, 0.3431], ["Al", 0.9993, 0.7494, 0.3386], ["In", 0.2489, 0.498, 0.3404], ["Al", 0.4964, 0.2474, 0.3389], ["In", 0.7502, 0.9993, 0.3402], ["Al", 0.4929, 0.7441, 0.3384], ["In", 0.7491, 0.4981, 0.3393], ["As", 0.1142, 0.125, 0.2968], ["As", 0.3858, 0.375, 0.2968], ["As", 0.1142, 0.625, 0.2968], ["As", 0.3858, 0.875, 0.2968], ["As", 0.6142, 0.125, 0.2968], ["As", 0.8858, 0.375, 0.2968], ["As", 0.6142, 0.625, 0.2968], ["As", 0.8858, 0.875, 0.2968], ["Al", 0.0, 0.0, 0.2544], ["In", 0.25, 0.25, 0.2544], ["Al", 0.0, 0.5, 0.2544], ["In", 0.25, 0.75, 0.2544], ["Al", 0.5, 0.0, 0.2544], ["In", 0.75, 0.25, 0.2544], ["Al", 0.5, 0.5, 0.2544], ["In", 0.75, 0.75, 0.2544], ["As", 0.1142, 0.375, 0.212], ["As", 0.3858, 0.125, 0.212], ["As", 0.1142, 0.875, 0.212], ["As", 0.3858, 0.625, 0.212], ["As", 0.6142, 0.375, 0.212], ["As", 0.8858, 0.125, 0.212], ["As", 0.6142, 0.875, 0.212], ["As", 0.8858, 0.625, 0.212], ["Al", 0.0, 0.25, 0.1696], ["In", 0.25, 0.0, 0.1696], ["Al", 0.0, 0.75, 0.1696], ["In", 0.25, 0.5, 0.1696], ["Al", 0.5, 0.25, 0.1696], ["In", 0.75, 0.0, 0.1696], ["Al", 0.5, 0.75, 0.1696], ["In", 0.75, 0.5, 0.1696], ["As", 0.1142, 0.125, 0.1272], ["As", 0.3858, 0.375, 0.1272], ["As", 0.1142, 0.625, 0.1272], ["As", 0.3858, 0.875, 0.1272], ["As", 0.6142, 0.125, 0.1272], ["As", 0.8858, 0.375, 0.1272], ["As", 0.6142, 0.625, 0.1272], ["As", 0.8858, 0.875, 0.1272], ["Al", 0.9987, 0.0019, 0.0881], ["In", 0.2498, 0.2576, 0.081], ["Al", 0.006, 0.4954, 0.0851], ["In", 0.2493, 0.7491, 0.0874], ["Al", 0.5042, 0.0025, 0.0831], ["In", 0.7384, 0.2593, 0.0845], ["Al", 0.5007, 0.4965, 0.0822], ["In", 0.7523, 0.7451, 0.0827], ["As", 0.1174, 0.3871, 0.0371], ["As", 0.4005, 0.1348, 0.0381], ["As", 0.1041, 0.869, 0.0501], ["As", 0.3774, 0.6238, 0.0441], ["As", 0.6149, 0.3769, 0.0334], ["As", 0.8851, 0.132, 0.0503], ["As", 0.6201, 0.8801, 0.039], ["As", 0.9021, 0.6241, 0.0432], ["Al", 0.9917, 0.2449, 0.0025], ["In", 0.2483, 0.9947, 0.0136], ["Al", 0.9946, 0.7689, 0.9926], ["In", 0.2278, 0.5553, 0.9918], ["Al", 0.5351, 0.2255, 0.9876], ["In", 0.784, 0.9972, 0.0025], ["Al", 0.4689, 0.7701, 0.0048], ["In", 0.8013, 0.4681, 0.0009], ["O", 0.4023, 0.1757, 0.5283], ["O", 0.4201, 0.2446, 0.7418], ["O", 0.5943, 0.3616, 0.5731], ["O", 0.4494, 0.5016, 0.7136], ["O", 0.2056, 0.8853, 0.7308], ["O", 0.7949, 0.7872, 0.7716], ["Ge", 0.4147, 0.1072, 0.8299], ["Ge", 0.6203, 0.9163, 0.6357], ["Ge", 0.6828, 0.8408, 0.8], ["Ge", 0.9433, 0.7905, 0.7701], ["O", 0.7859, 0.7323, 0.4802], ["O", 0.0826, 0.5787, 0.6719], ["O", 0.9554, 0.6538, 0.6087], ["Ge", 0.6347, 0.6389, 0.6045], ["Ge", 0.0101, 0.1368, 0.8771], ["O", 0.8433, 0.6894, 0.6788], ["Ge", 0.9008, 0.37, 0.9208], ["O", 0.1644, 0.6892, 0.5971], ["O", 0.315, 0.0905, 0.7928], ["Ge", 0.1665, 0.3868, 0.9209], ["Ge", 0.9143, 0.763, 0.5051], ["O", 0.0057, 0.8246, 0.4729], ["Ge", 0.3716, 0.0382, 0.5129], ["O", 0.5755, 0.563, 0.7723], ["Ge", 0.8412, 0.3745, 0.6857], ["O", 0.8461, 0.6401, 0.8298], ["O", 0.8962, 0.101, 0.8468], ["Ge", 0.1178, 0.4103, 0.5669], ["O", 0.5786, 0.8682, 0.7653], ["O", 0.122, 0.1661, 0.8444], ["O", 0.6407, 0.3206, 0.7535], ["O", 0.4969, 0.9946, 0.6271], ["O", 0.4566, 0.2698, 0.9473], ["Ge", 0.632, 0.6438, 0.8673], ["O", 0.0435, 0.8129, 0.673], ["Ge", 0.0757, 0.9153, 0.7082], ["Ge", 0.3565, 0.1998, 0.9208], ["O", 0.994, 0.2507, 0.9074], ["O", 0.789, 0.5335, 0.5083], ["O", 0.8208, 0.5023, 0.9388], ["O", 0.3842, 0.7244, 0.7331], ["O", 0.1921, 0.402, 0.87], ["Ge", 0.7464, 0.1549, 0.9315], ["O", 0.4038, 0.2341, 0.603], ["Ge", 0.5373, 0.2934, 0.6138], ["O", 0.4539, 0.9313, 0.5354], ["Ge", 0.7176, 0.6206, 0.6889], ["O", 0.1074, 0.2362, 0.6497], ["O", 0.0643, 0.0508, 0.4531], ["O", 0.3194, 0.1115, 0.6672], ["O", 0.4948, 0.8422, 0.9127], ["O", 0.083, 0.5736, 0.4496], ["Ge", 0.0326, 0.7375, 0.5736], ["Ge", 0.4618, 0.7004, 0.9275], ["Ge", 0.6742, 0.6264, 0.4962], ["O", 0.6286, 0.0823, 0.4427], ["O", 0.8932, 0.3271, 0.9765], ["O", 0.9687, 0.6798, 0.8956], ["O", 0.5377, 0.6894, 0.9699], ["O", 0.7452, 0.4913, 0.7156], ["Ge", 0.1533, 0.9897, 0.571], ["Ge", 0.3879, 0.9335, 0.8982], ["O", 0.5114, 0.5872, 0.5829], ["O", 0.4298, 0.9652, 0.7179], ["O", 0.7108, 0.9767, 0.8177], ["O", 0.4241, 0.3902, 0.4517], ["O", 0.6518, 0.2122, 0.6312], ["O", 0.6496, 0.1428, 0.9708], ["O", 0.7264, 0.6913, 0.9027], ["O", 0.7959, 0.1671, 0.5649], ["O", 0.0173, 0.1316, 0.5277], ["Ge", 0.8507, 0.6452, 0.9262], ["Ge", 0.5516, 0.2064, 0.7615], ["O", 0.3735, 0.4131, 0.5485], ["O", 0.6777, 0.3523, 0.4663], ["Ge", 0.2278, 0.2215, 0.6797], ["O", 0.8159, 0.1355, 0.4821], ["O", 0.0733, 0.1345, 0.9831], ["O", 0.6902, 0.9558, 0.5136], ["O", 0.2805, 0.3587, 0.6813], ["O", 0.1859, 0.274, 0.5635], ["O", 0.9769, 0.917, 0.7454], ["O", 0.6123, 0.6997, 0.7115], ["Ge", 0.576, 0.9596, 0.7262], ["O", 0.6438, 0.5723, 0.6492], ["O", 0.3848, 0.0565, 0.9272], ["Ge", 0.2375, 0.8073, 0.9514], ["Ge", 0.51, 0.4691, 0.5521], ["O", 0.0684, 0.0415, 0.6829], ["Ge", 0.9226, 0.7475, 0.8539], ["O", 0.1286, 0.716, 0.9732], ["Ge", 0.8827, 0.5274, 0.6001], ["O", 0.6313, 0.5936, 0.448], ["O", 0.8459, 0.8666, 0.8693], ["O", 0.3197, 0.5807, 0.6526], ["O", 0.3481, 0.8505, 0.9874], ["Ge", 0.1208, 0.126, 0.4902], ["O", 0.6514, 0.9159, 0.6852], ["O", 0.3186, 0.6773, 0.9405], ["O", 0.8798, 0.1606, 0.6429], ["O", 0.4997, 0.6178, 0.888], ["O", 0.0424, 0.0444, 0.5992], ["O", 0.6678, 0.5082, 0.8505], ["O", 0.2142, 0.0358, 0.5241], ["O", 0.8894, 0.3285, 0.5148], ["O", 0.0229, 0.6562, 0.5255], ["Ge", 0.0223, 0.1164, 0.6425], ["Ge", 0.9902, 0.6829, 0.6895], ["O", 0.1899, 0.1957, 0.7283], ["O", 0.9698, 0.428, 0.5763], ["O", 0.5469, 0.8687, 0.4601], ["O", 0.8289, 0.9334, 0.4413], ["O", 0.2611, 0.8596, 0.9022], ["O", 0.802, 0.4449, 0.7909], ["O", 0.0097, 0.7921, 0.8153], ["O", 0.43, 0.9781, 0.8517], ["O", 0.8747, 0.7146, 0.9681], ["Ge", 0.3855, 0.4569, 0.6708], ["O", 0.5034, 0.3915, 0.6495], ["Ge", 0.0251, 0.0178, 0.956], ["O", 0.1832, 0.4545, 0.6091], ["O", 0.7663, 0.2904, 0.914], ["O", 0.6192, 0.7841, 0.6131], ["Ge", 0.8092, 0.4082, 0.4825], ["O", 0.3175, 0.8621, 0.6604], ["O", 0.2059, 0.2371, 0.479], ["O", 0.9937, 0.6788, 0.7404], ["O", 0.5606, 0.5098, 0.5071], ["O", 0.5355, 0.1723, 0.8107], ["O", 0.1634, 0.9426, 0.9624], ["O", 0.0366, 0.0167, 0.9052], ["O", 0.6014, 0.7283, 0.5257], ["Ge", 0.4981, 0.6278, 0.7332], ["Ge", 0.813, 0.4956, 0.839], ["Ge", 0.1812, 0.5859, 0.6325], ["O", 0.6194, 0.0986, 0.7357], ["Ge", 0.68, 0.4589, 0.7637], ["O", 0.2817, 0.0109, 0.5948], ["O", 0.3838, 0.0293, 0.4639], ["O", 0.8593, 0.0804, 0.9531], ["Ge", 0.7915, 0.0022, 0.8592], ["Ge", 0.3355, 0.2721, 0.5591], ["O", 0.7318, 0.9877, 0.613], ["O", 0.616, 0.7487, 0.8316], ["Ge", 0.8792, 0.1853, 0.5243], ["O", 0.89, 0.4121, 0.4411], ["Ge", 0.3373, 0.8512, 0.7111], ["O", 0.1135, 0.8571, 0.5573], ["O", 0.215, 0.238, 0.9231], ["Ge", 0.2903, 0.2121, 0.7643], ["O", 0.0364, 0.4436, 0.9337], ["O", 0.7526, 0.5764, 0.5807], ["O", 0.7015, 0.0601, 0.8942], ["O", 0.8547, 0.4611, 0.6453], ["Ge", 0.7371, 0.0141, 0.4698], ["O", 0.2473, 0.6835, 0.4854], ["O", 0.2699, 0.4507, 0.9478], ["O", 0.901, 0.4243, 0.8692], ["O", 0.8987, 0.8011, 0.5533], ["Ge", 0.1363, 0.5949, 0.4965], ["Ge", 0.3528, 0.9939, 0.6387], ["O", 0.3554, 0.2107, 0.8644], ["Ge", 0.5683, 0.8665, 0.5096], ["O", 0.1532, 0.4692, 0.5224], ["Ge", 0.2175, 0.2782, 0.8457], ["Ge", 0.7641, 0.1312, 0.6117], ["O", 0.9487, 0.9127, 0.9828], ["O", 0.2537, 0.3155, 0.7984]]}, "definitions": "The barrier for holes is the channel's valence edge less the insulator's, and that for electrons is the insulator's conduction edge less the channel's. By our own rule, the glass's valence edge passes over one filled level for every 20 anions, which in oxides usually puts it 0.2 to 0.7 eV under the highest, and with nitrogen can put it further. Its conduction edge passes over up to as many empty levels that are spread over fewer than ten atoms.", "run_times": ["r²SCAN and HSE06 on the channel's crystal in our DFT code (8 atoms): 322 s on 16 vCPUs (Intel Xeon).", "melt, quench and vibrations of the glass with PET-MAD, 6 runs (114 atoms): 2,234 to 2,953 s each on 4 vCPUs (AMD EPYC).", "r²SCAN relaxation of the glass in our DFT code, 6 runs (114 atoms): 148 to 634 s each on 16 vCPUs (AMD EPYC, Intel Xeon).", "levels of the glass in our DFT code, once with HSE06 and twice with dielectric-dependent PBE0, 6 runs (114 atoms): 408 to 4,064 s each on 16 vCPUs (AMD EPYC, Intel Xeon).", "melt and quench of the insulator on the channel with PET-MAD, 10 runs (256 atoms): 1,246 to 1,752 s each on 16 vCPUs (AMD EPYC, Intel Xeon).", "r²SCAN relaxation of the stack in our DFT code, 10 runs (256 atoms): 335 to 808 s each on 16 vCPUs (AMD EPYC, Intel Xeon)."]}